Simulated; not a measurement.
{"formula": "Ce3AlS6", "space_group": "Cmc2_1", "property": "relaxed structure and formation energy", "method": {"name": "r²SCAN", "program": "dft", "known_error": "On compounds other than oxides and halides in our tests, it missed measured formation enthalpies by 0.06 eV per atom and volumes by 1.6% on average. Its competing phases and elements may have used any of our builds. Put on one zero, their energies agreed within 0.13 meV per atom in nine of ten, but about one magnetic run in fifty ended in another state."}, "notes": ["A learned potential took the relaxation's first steps, and DFT finished it. No distortion of lower symmetry was looked for, except any that an order of spins or orbitals brings, so the crystal may be unstable against one.", "The hull is built from a list of measured and predicted phases of these elements, in the same method. Most of those were relaxed by a learned potential and then loosely by DFT, which in a few left the potential's cell as it was.", "A label such as Ce1 counts that element's sites, in the structure's order.", "The formation energy is relative to fcc Ce, fcc Al and orthorhombic S₈.", "Our list of phases has no other structure of this formula, so none was compared.", "r²SCAN leaves the 4f electron of trivalent Ce at the Fermi level, which can make an insulator a metal. A partly filled 4f shell has several states in r²SCAN, and a calculation can end in one that is up to 0.1 eV per atom above the lowest.", "Beside the open 4f shell of trivalent Ce, Eu or Yb, the gap in r²SCAN usually opens at the 4f levels, and was 4 to 8 times too narrow in our tests on five oxides.", "r²SCAN can choose the wrong magnetic order, or give one to a crystal that really has none.", "The moment on Ce is the spin alone, without the orbital moment, which opposes the spin and is usually larger."], "caution": "Some of these results are doubtful; see the notes after them.", "structure": {"cell": {"a": 11.071, "b": 13.804, "c": 6.659}, "sites": [["Ce", "4a", 0, 0.1038, 0], ["Ce", "8b", 0.1855, 0.398, 0.068], ["Al", "4a", 0, 0.3031, 0.6164], ["S", "4a", 0, 0.2846, 0.2798], ["S", "4a", 0, 0.4565, 0.7438], ["S", "8b", 0.161, 0.0223, 0.2847], ["S", "8b", 0.1598, 0.2374, 0.7765]], "relaxed_in": "r²SCAN", "before_relaxation": {"source": "a calculated one from the Alexandria database", "space_group": "Cmc2_1", "cell": {"a": 10.978, "b": 13.695, "c": 6.63}, "sites": [["Ce", "4a", 0, 0.1026, 0], ["Ce", "8b", 0.1823, 0.3995, 0.0714], ["Al", "4a", 0, 0.3024, 0.6207], ["S", "4a", 0, 0.2835, 0.2812], ["S", "4a", 0, 0.458, 0.75], ["S", "8b", 0.1611, 0.0226, 0.2864], ["S", "8b", 0.1618, 0.2366, 0.7829]]}}, "values": {"formation_energy_eV_per_atom": -2.156, "energy_above_hull_meV_per_atom": 0, "cohesive_energy_eV_per_atom": 5.48, "band_gap_eV": 0.71, "gap_is_direct": false, "least_direct_gap_eV": 0.73, "density_g_per_cm3": 4.18, "volume_Å3_per_atom": 25.44, "magnetic_order": "ferromagnetic", "kind_of_order_is_decided_in_this_method": false, "net_moment_μB_per_formula_unit": 3.0, "dimensions_of_bonding": 3, "is_polar": true, "nearest_neighbours_Å": {"Al–S": 2.26, "Ce–S": 2.77}, "neighbours": {"Ce1 and Ce2": "7 S at 2.77 to 3.11 Å", "Al": "4 S (3 at 2.26 and 1 at 2.28 Å) [AlS₄ tetrahedron, angles 101 to 118°]", "S1 and S4": "1 Al at 2.26 Å and 3 Ce at 2.89 to 3.11 Å", "S2": "1 Al at 2.28 Å and 4 Ce (2 at 3.09 and 2 at 3.10 Å)", "S3": "4 Ce at 2.77 to 2.87 Å"}, "shortest_distances_of_other_pairs_Å": {"Ce–Al": 3.75}, "lowest_mixture_of_other_formulas": [{"formula": "Ce9Al5S21", "space_group": "R3", "share_of_atoms": 0.7, "formation_energy_eV_per_atom": -2.037, "structure_is_by_analogy": true}, {"formula": "Ce2S3", "space_group": "Pnma", "share_of_atoms": 0.3, "formation_energy_eV_per_atom": -2.422, "structure_is_from": "the Materials Project"}], "energy_above_that_mixture_meV_per_atom": -3}, "notes_on_the_results": {"notes": ["The lowest orders that were compared lie within 1 meV per magnetic atom of each other, so in this method the crystal would order only below about 10 K, if at all, unless other pairs of spins couple more strongly.", "Through its 7 S, Ce1 shares edges with 8 Ce and 1 Al, and corners with 2 Ce and 1 Al. Through its 7 S, Ce2 shares a face with 1 Ce, edges with 5 Ce and 1 Al, and corners with 5 Ce and 3 Al. Through its 4 S, Al shares edges with 3 Ce, and corners with 7 Ce.", "The relaxed crystal is itself among the listed phases, one from Alexandria.", "The magnetic order is undecided, since the lowest states are too close to rank with confidence.", "The band gap is indirect, from the zone-boundary point k = (0.5, 0.5, 0) to a point near k = (0, 1, 0.31). Both edges of the gap belong to the majority spin. The least direct gap within one spin lies at a point near k = (0, 1, 0.29). Here k is in the reciprocal axes of the conventional cell."]}, "run_times": {"relaxation_and_ground_state": ["The learned potential PET-MAD, first guess at the structure, which DFT may not use (20 atoms): 12 s on 4 vCPUs (AMD EPYC).", "r²SCAN single point (20 atoms, 24 k-points, spin-polarised): 12 min on 4 vCPUs (Intel Xeon).", "r²SCAN single point, 22 runs (spin-polarised): from 2.1 min (20 atoms, 48 k-points, light settings) to 49 min (80 atoms, 12 k-points, light settings) on 16 vCPUs, summing to 4.9 h.", "r²SCAN single point, 2 runs (40 atoms, spin-polarised): 54 min (54 k-points) and 70 min (48 k-points) on 32 vCPUs (Intel Xeon).", "r²SCAN relaxation, with its SCF unconverged (20 atoms, 48 k-points, spin-polarised): 4.8 min on 16 vCPUs (Intel Xeon).", "r²SCAN relaxation (20 atoms, 48 k-points, spin-polarised, 7 steps): 13 min on 16 vCPUs (AMD EPYC).", "r²SCAN single point (20 atoms, 48 k-points, light settings): 35 s on 4 vCPUs (Intel Xeon).", "r²SCAN single point, 8 runs (spin-polarised): from 30 s (20 atoms, 48 k-points, light settings) to 1.9 min (40 atoms, 32 k-points, light settings) on 16 vCPUs, summing to 8.2 min.", "r²SCAN single point, with its SCF unconverged, 6 runs (spin-polarised): from 2.9 min (20 atoms, 48 k-points, light settings) to 2.8 h (80 atoms, 24 k-points) on 16 vCPUs, summing to 6.5 h.", "r²SCAN single point, out of memory (80 atoms, 24 k-points, spin-polarised): 3 s on 32 vCPUs (Intel Xeon).", "r²SCAN single point with band energies, 2 runs (20 atoms, 96 k-points, spin-polarised): 10 min (bands at 65 k-points) and 11 min (bands at 22 k-points) on 16 vCPUs.", "Together these used 263 vCPU-hours."]}}